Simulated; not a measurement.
{"film": "amorphous In–Ga–Zn oxide (In:Ga:Zn = 3:2:1)", "defect": "two H in an oxygen vacancy", "method": "Plane-wave PAW DFT in VASP 6.6.1, with the potentials In_d, Ga_d_GW, Zn, O and H, at 450 eV, in a periodic amorphous cell of about 72 metal atoms, made self-consistent at the one k-point (¼, ¼, ¼). Each run begins with a rough one in PBEsol, which in a charged cell gives a BRMIX warning, as it starts from neutral atoms. Every run is a single point at a structure that r²SCAN relaxed in our DFT code, in a cell that a learned potential had quenched. A defect's structure is a minimum from a search about one site. It needn't be the lowest there, nor its charge the stable one. The cell has one defect for about 100 O, and a uniform background cancels any charge. Its O are matched to the perfect film's by the least movement, which also names any vacant site, and a distance from the defect is from the nearest of that site and its H. r²SCAN and LAK are meta-GGAs, and HSE06 is a screened hybrid. A quadrupole coupling, as NMR sees it, is C_Q = eQV_zz/h, where V_zz is the largest principal value in size of the electric field gradient at the nucleus, with the atoms at rest and no spin. η is that tensor's asymmetry, from 0 to 1, and near 1 the sign of C_Q means little. Q is 2.85783 for ²H, −25.58 for ¹⁷O, 772 for ¹¹⁵In, 107 for ⁷¹Ga and 122 for ⁶⁷Zn, in mb (Pyykkö, Mol. Phys. 116, 1328, 2018), the last good to 8%. The cores are frozen, so their polarisation is left out. The atoms described are any H, any hydroxyl's O, the nearest metal to any H on metal and, where electrons are trapped, the nearby metal or pair of metals whose spheres gain most s electrons in r²SCAN. Beside an H, those must also match the metals that hold the electrons in our DFT code. If that leaves no O or no metal, the most changed one is added, which is that within 4 Å whose 1s level the defect moves most, up or down. In, Ga and Zn count as bonded to O within 2.65, 2.35 and 2.5 Å, and to H within 2.45, 2.2 and 2.25, and H to O within 1.3.", "film's_making": "The film is modelled by 8 cubic, periodic and stoichiometric cells of 174 atoms, with no surface and no hydrogen of their own. A learned potential cooled each from a melt, at 10 K/ps from 1,900 to 700 K, at no pressure. r²SCAN relaxed the cells to zero pressure, though a cube keeps a shear stress of about 1 GPa, and aged them: it put a vacancy (neutral, and +2) or a proton at each O, or a hydride beside each metal atom, relaxed, undid that and relaxed again, and kept any form that was over 0.04 eV lower with no O–O or metal–metal bond. A wider search can still find lower ones. A sputtered or ALD film isn't made so, and its structure may differ.", "known_errors": "Against PySCF's r²SCAN with all electrons in 11 small molecules, the gradients at In, Ga and Zn were on average 10 to 12% too small with the usual potentials, and 2 to 4% with semicore ones, which free the next s and p shells. With either they were about 4% too small at O, and 3% too large at H. In four cells of amorphous InGaZnO₄, semicore potentials raised In's by 10%, Ga's by 9% and Zn's by 4%. No value here is corrected for that. In five defects' cells with the usual potentials, a cutoff of 600 eV or four k-points moved an element's in r²SCAN by under 1% on average. No larger cell was tried, and no second code has repeated a film.", "lab_check": "Against seven measured couplings of Zn, Ga and O in crystalline oxides and hydroxides, r²SCAN's median miss was 20%, which misses our bar of 15%, LAK's 20% and HSE06's 18%. r²SCAN's were 20 to 26% too small at three Ga, 43% at the one Zn, and up to 17% too large at three O. With semicore potentials, which we tried afterwards, its median miss was 18%. We found none at In or H, or in a film.", "series": "Quadrupole couplings: pairs of H in oxygen vacancies in amorphous In–Ga–Zn oxide (In:Ga:Zn = 3:2:1)", "cell": {"name": "cell 2, site 82", "atoms_with_no_defect": "In36 Ga24 Zn12 O102", "side_Å": 13.08, "film's_density_g/cm³": 6.15}, "charge": "+2", "hydrogen_is": "one H on metal and a hydroxyl", "metals_about_the_vacant_site_in_the_perfect_film": "In2Zn", "atoms_within_4_Å_of_the_defect_or_described_below,_by_their_numbers_in_this_cell,_xyz_in_Å": "the vacant site: 0.34 -0.55 0.36; H 173: 0.00 0.00 0.00; H 174: 2.14 -0.71 2.56; O 102: 3.09 -0.79 2.40; In 3: -0.34 -1.23 -1.26; Zn 67: 0.49 1.77 0.54; O 172: -0.10 -2.85 0.14; Ga 40: 3.77 -2.52 1.96; O 139: -1.38 1.86 1.01; In 1: -0.72 -2.30 2.00; O 142: -0.54 -0.43 2.86; O 107: 2.63 0.80 -0.08; In 6: 3.85 1.17 1.60; O 162: 1.57 -0.93 -2.16; Ga 57: 2.93 -0.79 -0.86; O 87: -2.33 -0.58 -1.85; O 124: 2.40 -3.82 2.25; O 93: 0.79 2.86 -1.09; O 166: 3.17 -2.37 0.06; Zn 63: 4.89 -0.59 4.15; O 72: 1.89 2.38 1.81; Ga 38: -1.79 0.90 2.50; O 157: 4.59 1.24 3.49; O 122: 4.82 -2.53 3.57; Zn 65: -0.50 -1.20 4.69; O 79: -0.05 -3.09 3.81; O 153: -2.09 2.20 -1.97; In 10: 1.67 -3.98 0.13; O 101: -0.23 1.18 -3.54; Ga 44: -0.45 2.83 -2.42; Ga 55: 1.41 -4.18 3.82; O 88: 0.61 -0.48 6.03; O 156: 4.06 -0.62 6.00; Zn 69: 1.76 0.96 -3.45", "nuclei": [{"nucleus": "²H of atom 173", "is": "an H on metal", "neighbours_(and_how_many_O_each_metal_has)": "In at 1.79 Å (4 O), Zn at 1.92 Å (4 O); nearest O at 2.52 and 2.75 Å", "C_Q_MHz": {"r²SCAN": 0.065, "LAK": 0.068, "HSE06": 0.067}, "η": {"r²SCAN": 0.12, "LAK": 0.12, "HSE06": 0.13}}, {"nucleus": "²H of atom 174", "is": "a hydroxyl's H", "neighbours_(and_how_many_O_each_metal_has)": "nearest O at 0.967 and 2.72 Å; its O has Ga at 1.91 Å (5 O), In at 2.24 Å (6 O)", "C_Q_MHz": {"r²SCAN": 0.3, "LAK": 0.301, "HSE06": 0.301}, "η": {"r²SCAN": 0.06, "LAK": 0.06, "HSE06": 0.06}}, {"nucleus": "¹⁷O of atom 102", "is": "a hydroxyl's O", "neighbours_(and_how_many_O_each_metal_has)": "Ga at 1.91 Å (5 O), In at 2.24 Å (6 O); H at 0.967 Å", "from_the_defect_Å": 0.97, "in_the_perfect_film": "Ga at 1.80 Å (5 O), Zn at 2.03 Å (5 O), In at 2.11 Å (6 O)", "moved_from_there_Å": 0.37, "in_the_perfect_film_in_r²SCAN": {"C_Q_MHz": -3.6, "η": 0.57}, "C_Q_MHz": {"r²SCAN": -7.61, "LAK": -7.79, "HSE06": -7.6}, "η": {"r²SCAN": 0.77, "LAK": 0.71, "HSE06": 0.8}}, {"nucleus": "¹¹⁵In of atom 3", "is": "the nearest metal to an H on metal", "neighbours": "O at 2.14, 2.16, 2.17 and 2.27 Å; H at 1.79 Å; nearest metal Ga at 2.98 Å", "from_the_defect_Å": 1.79, "in_the_perfect_film": "O at 2.04, 2.13, 2.13, 2.22 and 2.24 Å; nearest metal Ga at 2.92 Å", "moved_from_there_Å": 0.27, "in_the_perfect_film_in_r²SCAN": {"C_Q_MHz": -256, "η": 0.52}, "C_Q_MHz": {"r²SCAN": -221, "LAK": -220, "HSE06": -233}, "η": {"r²SCAN": 0.79, "LAK": 0.78, "HSE06": 0.78}}], "other_atoms_within_4_Å": {"columns": "the atom (and its neighbours), its distance from the defect in Å, C_Q in MHz in the perfect film in r²SCAN, the same here in r²SCAN, LAK and HSE06, and η here in r²SCAN", "rows": ["Zn 67 (4 O and 1 H, was 5 O) 1.92 13.9 23.1 23.3 23.6 0.63", "O 172 (In3, was In4) 2.36 -2.23 4.42 4.04 4.69 0.10", "Ga 40 (5 O) 2.50 -25.5 17.7 17.7 18.2 0.16", "O 139 (InGaZn) 2.53 5.21 5.45 5.12 5.61 0.15", "In 1 (4 O, was 5 O) 2.62 247 204 202 216 0.79", "O 142 (InGaZn) 2.65 3.90 3.76 3.51 3.92 0.74", "O 107 (In2GaZn) 2.70 4.42 -3.64 -3.51 -3.78 0.82", "In 6 (6 O) 2.71 -279 -298 -297 -314 0.50", "O 162 (In2GaZn) 2.83 1.52 2.19 2.07 2.31 0.60", "Ga 57 (4 O) 2.88 -22.4 -14.2 -14.3 -14.8 0.40", "O 87 (InGa2Zn, was InGa2) 3.03 3.55 2.67 2.47 2.81 0.36", "O 124 (InGa2Zn) 3.14 -1.84 -2.65 -2.48 -2.81 0.88", "O 93 (InGaZn) 3.17 -5.20 -5.21 -4.92 -5.45 0.82", "O 166 (In2Ga2) 3.17 -2.85 -2.97 2.77 -3.10 1.00", "Zn 63 (4 O, was 5 O) 3.18 17.2 12.4 12.5 12.4 0.81", "O 72 (InGaZn) 3.19 -3.65 4.00 3.62 4.22 0.60", "Ga 38 (4 O) 3.20 11.7 -11.3 -11.2 -11.8 0.61", "O 157 (InGaZn) 3.27 5.34 6.17 5.69 6.37 0.21", "O 122 (In2GaZn) 3.39 1.69 -1.41 -1.38 -1.49 0.58", "Zn 65 (4 O) 3.43 21.2 29.4 29.9 29.7 0.60", "O 79 (InGaZn) 3.47 4.70 3.32 2.99 3.56 0.45", "O 153 (InGa2) 3.62 5.43 5.49 5.08 5.74 0.21", "In 10 (6 O) 3.69 157 -156 -154 -163 0.51", "O 101 (InGa2Zn) 3.74 3.46 3.52 3.32 3.66 0.64", "Ga 44 (4 O) 3.75 28.1 29.0 29.3 30.2 0.30", "Ga 55 (4 O) 3.77 -20.9 -15.6 -15.5 -16.1 0.13", "O 88 (In2Zn) 3.80 6.32 6.26 5.80 6.49 0.47", "O 156 (In3Zn) 3.94 2.92 3.10 2.86 3.32 0.15", "Zn 69 (4 O) 3.99 24.3 25.8 26.6 26.5 0.32"]}, "run_times": ["r²SCAN ground state, with core levels and field gradients, in VASP, 2 runs (174 to 175 atoms): 671 to 875 s each on 16 vCPUs (AMD EPYC, Intel Xeon).", "LAK ground state, with core levels and field gradients, in VASP (175 atoms): 666 s on 16 vCPUs (Intel Xeon).", "HSE06 ground state, with core levels and field gradients, in VASP (175 atoms): 4,310 s on 16 vCPUs (AMD EPYC)."]}